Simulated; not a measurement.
{"formula": "LiGaSi2O6", "space_group": "C2/c", "property": "point defect", "of": {"defect": "O vacancy", "site": ["O", "8f", 0.133, 0.2616, 0.6707]}, "method": {"name": "DD-RSH-CAM supercell at one k-point, with the atoms held where r²SCAN left them after a search in PBEsol, and corrected for its size", "program": "VASP 6.6.1, with our DFT code for the band gap and the permittivities, and pydefect 0.10.1 for the correction", "known_error": "Seven anion vacancies' levels were 0.2 eV from measured ones on average."}, "notes": ["Only the nearest neighbours are listed, so longer bonds may be left out.", "In our tests on nine oxides of Zn, Cd or main-group metals, DD-RSH-CAM's gap was always wider than the measured one, by 0.7 eV on average. So this gap may be too wide, and levels may lie nearer one edge or both than is given.", "The remaining notes are on the crystal's structure and ground state.", "The gap in r²SCAN is typically 20 to 30% too narrow, by our tests."], "caution": "Some of these results are doubtful; see the notes after them.", "values": {"host_band_gap_eV": 8.82, "stable_charges": [2, 0], "further_charges_may_be_stable": true, "transition_levels": [{"charges": "+2/0", "above_valence_band_eV": 5.38, "below_conduction_band_eV": 3.44}]}, "structure": {"cell": {"a": 9.563, "b": 8.594, "c": 5.274, "beta": 110.34}, "sites": [["Li", "4e", 0, 0.243, 0.25], ["Ga", "4e", 0, 0.5987, 0.25], ["Si", "8f", 0.2026, 0.0912, 0.7383], ["O", "8f", 0.114, 0.4159, 0.1444], ["O", "8f", 0.133, 0.2616, 0.6707], ["O", "8f", 0.1432, -0.0034, 0.4537]], "relaxed_in": "r²SCAN", "starting_structure": "a measured one from the Crystallography Open Database"}, "ground_state": {"method": "r²SCAN", "program": "our DFT code", "energy_above_hull_meV_per_atom": 13, "magnetic_order": "none"}, "notes_on_the_results": {"notes": ["The perfect crystal gains by a distortion that a defect or a carrier set off in another calculation, so it is probably unstable at 0 K, and these numbers are for the undistorted form.", "Charges from +2 to 0 were calculated, in a supercell of 80 atoms whose images lie 9.6 Å apart. There, at one mean-value k-point, away from Γ, VASP relaxed ten defect structures with PBEsol, and then, with r²SCAN, the best at each charge that the defect held. A relaxation stops, often at its first step in the second functional, once it is predicted to gain under 4 meV more in the first or 8 meV in the second, and that gain is counted. One that runs out of steps may have up to 50 meV left. The size correction (after Kumagai and Oba) uses a static permittivity of 7.3 to 9.6 by axis. Of three sites it is on the one that is lowest at a charge of +2, by 0.35 and 1.11 eV in PBEsol. Its other charges were started only there, and on another site its levels may differ.", "VASP then ran DD-RSH-CAM on three of the defect's structures and on the perfect cell, with the atoms held. Those are the states that were stable in r²SCAN or might become so, and the hybrid hasn't tested any other charge. The valence-band top is the perfect cell's highest level, moved by r²SCAN's step from its k-point to the true top, and the gap of 8.8 eV is DD-RSH-CAM's by our DFT code. DD-RSH-CAM's share of exact exchange falls from 100% at short range to 34% at long range, which is the inverse of the crystal's electronic permittivity, and is half way between at 0.3 Å.", "As the Fermi level rises through the gap, the defect's charge goes from +2 to 0. (+2/0) lies 5.38 eV above the valence-band top and 3.44 eV below the conduction-band bottom. It takes more than one electron at once (negative U), and there the charge +1 lies 0.92 eV higher. No negative state was found to be stable in the gap.", "Counting from the valence-band top, the study from r²SCAN's energies, in HSE06's gap of 6.5 eV, has (+2/0) at 3.65 eV. That puts (+2/0) 2.86 eV below HSE06's conduction-band bottom.", "At a charge of +2, one Si atom nearby moves 1.1 Å away from the site, and then has 4 O at 1.60 to 1.71 Å. At a charge of 0, its nearest Si (at first 1.60 Å away) moves about 0.2 Å inwards, and its nearest Ga (at first 1.90 Å away) moves about 0.5 Å inwards.", "No run was made at a negative charge, since the search stops where PBEsol shows no level of the defect's own for more electrons, so such a state isn't ruled out.", "Another form of this crystal is 1 meV per atom lower, so this one may be unstable to a distortion that this supercell can't hold."]}, "run_times": {"this_property": ["Our DFT code, r²SCAN DFPT permittivity and Born charges with their ground state (20 atoms, 48 k-points, further k-points of its own for the field's response): 15 s on 16 vCPUs (AMD EPYC).", "Our DFT code, RPA@r²SCAN dielectric matrix at one q-point with its ground state (20 atoms, 3 k-points, 848 empty bands, 150 eV screening cutoff): 9 s on 16 vCPUs (AMD EPYC).", "Our DFT code, DD-RSH-CAM single point (20 atoms, 30 k-points): 39 s on 16 vCPUs (Intel Xeon).", "Our DFT code, DD-RSH-CAM's screened stand-in single point with band energies (20 atoms, 30 k-points, bands at 1 k-point): 56 s on 16 vCPUs (AMD EPYC).", "Our DFT code, r²SCAN single point (20 atoms, 48 k-points): 9 s on 4 vCPUs (AMD EPYC).", "Our DFT code, HSE06 single point with band energies (20 atoms, 30 k-points, bands at 1 k-point): 46 s on 16 vCPUs (AMD EPYC).", "Our DFT code, r²SCAN single point with band energies (20 atoms, 96 k-points, bands at 4 k-points): 13 s on 4 vCPUs (AMD EPYC).", "Our DFT code, r²SCAN DFPT Γ-point phonons, permittivity and Born charges with their ground state (20 atoms, 48 k-points, further k-points of its own for the field's response): 27 s on 16 vCPUs (AMD EPYC).", "pydefect, finite-size charge corrections, 10 runs: 2 to 3 s each on 4 vCPUs, summing to 23 s.", "Its runs, timed or not, include those on the perfect crystal, and the semilocal search for the defect's structures."]}}